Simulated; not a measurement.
{"formula": "MnFeGaO4", "space_group": "Imma", "property": "electronic permittivity and Born charges", "method": {"name": "HSE06 perturbation theory, with the ions held, on the structure from r²SCAN+U (U = 1.7 eV on Mn and 2.5 eV on Fe), in its magnetic order", "program": "dft", "known_error": "In our tests of HSE06 on 15 magnetic insulators, beside four in which it gave no value or didn't finish, the electronic permittivity was typically 6% from the measured one, and no crystal's mean error was much over 10%, except in two compounds of Eu, whose values were 20 and 51% too high."}, "notes": ["The indices and the reflectance, at normal incidence, hold well below the gap and above the vibrations, and the polarisability is by Clausius and Mossotti's relation. A single permittivity is a mean over directions, and the single index and the reflectance follow from the mean electronic permittivity. The principal indices are listed lowest first, and the birefringence is their spread.", "Tensors have x along a and y in the plane of a and b, and a Born tensor is that of the atom at its site's listed position, with a row for each direction of the field. An element's sites are numbered in the structure's order.", "The structure's stability wasn't tested in HSE06.", "The remaining notes are on the crystal's structure and ground state.", "In our tests on oxides, the gap in r²SCAN with a U missed measured ones by 0.5 eV on average, and was about as often too wide as too narrow.", "r²SCAN+U can choose the wrong magnetic order, or give one to a crystal that really has none."], "caution": "Some of these results are doubtful; see the notes after them.", "values": {"electronic_permittivity": 4.51, "refractive_index": 2.12, "principal_refractive_indices": [2.112, 2.124, 2.137], "birefringence": 0.025, "reflectance_below_the_gap": 0.129, "electronic_polarisability_Å3_per_formula_unit": 9.87, "electronic_permittivity_tensor": [[4.51, 0, 0], [0, 4.57, 0], [0, 0, 4.46]], "born_charges_e": [{"site": "Mn", "mean": 2.26, "tensor": [[2.25, 0, 0], [0, 2.26, 0], [0, 0, 2.27]]}, {"site": "Fe", "mean": 3.58, "tensor": [[2.87, 0, 0], [0, 4.35, 0.64], [0, 0.47, 3.52]]}, {"site": "Ga", "mean": 3.16, "tensor": [[3.45, 0, 0.79], [0, 2.82, 0], [0.88, 0, 3.21]]}, {"site": "O1", "mean": -2.2, "tensor": [[-1.94, 0, 0], [0, -2.25, 0.15], [0, 0.08, -2.41]]}, {"site": "O2", "mean": -2.3, "tensor": [[-2.34, 0, 0.04], [0, -2.46, 0], [0.12, 0, -2.09]]}]}, "structure": {"cell": {"a": 5.982, "b": 6.015, "c": 8.522}, "sites": [["Mn", "4e", 0, 0.25, 0.6237], ["Fe", "4a", 0, 0, 0], ["Ga", "4c", 0.25, 0.25, 0.25], ["O", "8h", 0, 0.029, 0.2392], ["O", "8i", 0.2278, 0.25, 0.0155]], "relaxed_in": "r²SCAN+U (U = 1.7 eV on Mn and 2.5 eV on Fe)", "starting_structure": "a calculated one from the Materials Project"}, "ground_state": {"method": "r²SCAN+U", "program": "dft", "energy_above_hull_meV_per_atom": 8, "magnetic_order": "ferrimagnetic"}, "notes_on_the_results": {"notes": ["Where the gap without exact exchange is narrow or closed, as it is here, HSE06's electronic permittivity can be far off."]}, "run_times": {"this_property": ["HSE06 single point (14 atoms, 4×4×4 k-mesh, spin-polarised): 28 s on 16 vCPUs (Intel Xeon).", "HSE06 DFPT permittivity and Born charges with their ground state (14 atoms, 4×4×4 k-mesh, further k-points of its own for the field's response, spin-polarised): 3.0 min on 32 vCPUs (AMD EPYC).", "Together these used 1.7 vCPU-hours."]}}